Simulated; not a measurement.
{"formula": "BaSr2Al", "space_group": "P4mm", "property": "magnetic moments under pressure", "method": {"name": "r²SCAN, from cells of slightly less and more volume with the shape and atoms relaxed, at 0 K", "program": "dft", "known_error": "In our tests of r²SCAN on three strongly magnetic metals, the net moment's fall with pressure was within 12% of the measured one in two of them, but three times too small in YFe₂, and in 29 crystals whose d ln m/d ln V was 1 or more, another meta-GGA found no magnetic order in half, and typically differed by a factor of two in the rest."}, "caution": "The crystal's structure or ground state is in some doubt; see the notes after the results.", "values": {"log_moment_slope_with_log_volume": -0.22, "hydrostatic_bulk_modulus_GPa": 15.8}, "structure": {"cell": {"a": 4.08, "c": 10.988}, "sites": [["Ba", "1a", 0, 0, 0], ["Sr", "1a", 0, 0, 0.3619], ["Sr", "1b", 0.5, 0.5, 0.6685], ["Al", "1b", 0.5, 0.5, 0.195]], "relaxed_in": "r²SCAN", "starting_structure": "a calculated one from the Alexandria database"}, "ground_state": {"method": "r²SCAN", "program": "dft", "energy_above_hull_meV_per_atom": 62, "magnetic_order": "antiferromagnetic"}, "notes_on_the_results": {"notes": ["With 2% less and more volume (steps of 0.02 in ln V), and the shape and atoms relaxed, in the same magnetic order, the pressure changes by +0.33 and −0.30 GPa, which is a bulk modulus of 15.8 GPa. Each 1% of volume changes a by 0.34% and c by 0.33%.", "The integral of the spin density's size, which is 0.35 μB per atom, changes by +0.43% when squeezed and by −0.45% when stretched, so d ln m/d ln V is −0.22.", "The remaining notes are on the crystal's structure and ground state.", "Only some starts reach its moments, and DFT often gives such a metal moments that the real one lacks, so this one's may not be real."]}, "run_times": {"this_property": ["r²SCAN relaxation in a fixed cell, 5 runs (8 atoms, 288 k-points, spin-polarised): from 16 s (1 step) to 69 s (4 steps) on 16 vCPUs, summing to 3.3 min."]}}